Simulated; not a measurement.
{"formula": "YSc4Cu5", "space_group": "P4/mmm", "property": "relaxed structure and formation energy", "method": {"name": "r²SCAN", "program": "dft", "known_error": "On alloys and other crystals with few anions or none in our tests, it missed measured formation enthalpies by 0.05 eV per atom and volumes by 1.5% on average. Its competing phases and elements may have used any of our builds. Put on one zero, their energies agreed within 0.13 meV per atom in nine of ten, but about one magnetic run in fifty ended in another state."}, "notes": ["A learned potential took the relaxation's first steps, and DFT finished it. No distortion of lower symmetry was looked for, except any that an order of spins or orbitals brings, so the crystal may be unstable against one.", "The hull is built from a list of measured and predicted phases of these elements, in the same method. Most of those were relaxed by a learned potential and then loosely by DFT, which in a few left the potential's cell as it was.", "In our tests the cohesive energies of 22 transition metals missed by 0.4 eV per atom on average, and a compound carries its elements' errors in proportion.", "The states at the Fermi level are averaged over about 0.1 eV.", "A label such as Sc1 counts that element's sites, in the structure's order.", "The formation energy is relative to hcp Y (ferromagnetic in r²SCAN, unlike the real metal; the moments lower that metal by about 40 meV per Y atom), hcp Sc (ferromagnetic in r²SCAN, unlike the real metal; the moments lower that metal by about 40 meV per Sc atom) and fcc Cu.", "Our list of phases has no other structure of this formula, so none was compared."], "values": {"formation_energy_eV_per_atom": -0.252, "energy_above_hull_meV_per_atom": 12, "cohesive_energy_eV_per_atom": 4.22, "band_gap_eV": 0.0, "states_at_fermi_level_per_eV_per_atom": 0.58, "unenhanced_sommerfeld_coefficient_mJ_per_K2_per_mol_of_atoms": 1.37, "density_g_per_cm3": 5.52, "volume_Å3_per_atom": 17.65, "magnetic_order": "none", "dimensions_of_bonding": 3, "is_polar": false, "nearest_neighbours_Å": {"Sc–Cu": 2.76, "Y–Cu": 3.01}, "neighbours": {"Y": "8 Cu at 3.01 Å, 4 Y at 3.28 Å and 2 Sc at 3.40 Å", "Sc1": "8 Cu (4 at 2.76 and 4 at 2.81 Å), 5 Sc (1 at 3.19 and 4 at 3.28 Å) and 1 Y at 3.40 Å", "Sc2": "8 Cu (4 at 2.82 and 4 at 2.83 Å) and 6 Sc (2 at 3.19 and 4 at 3.28 Å)", "Cu1": "8 Sc at 2.82 Å and 6 Cu (2 at 3.21 and 4 at 3.28 Å)", "Cu2": "4 Sc at 2.76 Å, 4 Y at 3.01 Å and 5 Cu (1 at 3.07 and 4 at 3.28 Å)", "Cu3": "8 Sc (4 at 2.81 and 4 at 2.83 Å) and 6 Cu (1 at 3.07, 1 at 3.21 and 4 at 3.28 Å)"}, "lowest_mixture_of_other_formulas": [{"formula": "ScCu", "space_group": "Pm-3m", "share_of_atoms": 0.8, "formation_energy_eV_per_atom": -0.27, "structure_is_from": "the Materials Project"}, {"formula": "YCu", "space_group": "Pnma", "share_of_atoms": 0.2, "formation_energy_eV_per_atom": -0.242, "structure_is_from": "the Materials Project"}], "energy_above_that_mixture_meV_per_atom": 12}, "structure": {"cell": {"a": 3.283, "c": 16.383}, "sites": [["Y", "1a", 0, 0, 0], ["Sc", "2g", 0, 0, 0.2078], ["Sc", "2g", 0, 0, 0.4027], ["Cu", "1d", 0.5, 0.5, 0.5], ["Cu", "2h", 0.5, 0.5, 0.1165], ["Cu", "2h", 0.5, 0.5, 0.3039]], "relaxed_in": "r²SCAN", "before_relaxation": {"source": "a calculated one from the Alexandria database", "space_group": "P4/mmm", "cell": {"a": 3.283, "c": 16.694}, "sites": [["Y", "1a", 0, 0, 0], ["Sc", "2g", 0, 0, 0.2075], ["Sc", "2g", 0, 0, 0.4027], ["Cu", "1d", 0.5, 0.5, 0.5], ["Cu", "2h", 0.5, 0.5, 0.1153], ["Cu", "2h", 0.5, 0.5, 0.3044]]}}, "notes_on_the_results": {"notes": ["The relaxed crystal is itself among the listed phases, one from Alexandria.", "No lower state came from starting with parallel or opposed spins."]}, "run_times": {"relaxation_and_ground_state": ["The learned potential PET-MAD, first guess at the structure, which DFT may not use (10 atoms): 10 s on 4 vCPUs (AMD EPYC).", "r²SCAN single point, 9 runs (10 atoms): from 14 s (256 k-points, light settings) to 27 s (256 k-points, spin-polarised, light settings) on 4 vCPUs (AMD EPYC), summing to 2.9 min.", "r²SCAN single point, 2 runs (20 atoms, 128 k-points, spin-polarised, light settings): 14 to 15 s each on 16 vCPUs (AMD EPYC).", "r²SCAN relaxation, 2 runs (10 atoms): 12 s (256 k-points, 5 steps) and 12 s (484 k-points, 4 steps) on 16 vCPUs (AMD EPYC).", "r²SCAN single point with band energies (10 atoms, 288 k-points, bands at 141 k-points): 13 s on 16 vCPUs (AMD EPYC).", "Together these used 30 vCPU-minutes."]}}